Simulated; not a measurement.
{"fragment": "CH3CHOH", "formula": "C2H5O", "covered_by": "(Cp)*, 3 in the cell, or 1.9 a nm²", "abbreviations": {"Cp": "cyclopentadienyl, C5H5"}, "face": "Ru(0001)", "about": "Part of a network of reactions for the thermal atomic layer deposition of Ru on itself. The slab was cut from the crystal at rev-vdW-DF2's lattice (a = 2.711, c = 4.276 Å), and is 6.4 Å thick, with its lowest 50% of atoms held. In rev-vdW-DF2's tests of this slab with Cl, CO and an adatom, a finer k-mesh than the energies' moved an energy of adsorption by up to 0.01 eV (0.5%), a wider cell (where the site was the same) by 0.01 eV (0.6%), and more held layers by 0.07 eV (3.3%), where the percentages are of those energies' mean size.", "method": "Plane-wave PAW DFT in our DFT code. rev-vdW-DF2 made the structures and vibrations, from starts that learned potentials proposed, and r²SCAN+rVV10, optB88-vdW and RPBE are single points on those structures. optB88-vdW is close kin to rev-vdW-DF2, so their agreement shows little. RPBE has no dispersion, so it binds large fragments too weakly, to the slab and to each other. A star marks what is adsorbed. Energies are electronic, with no zero-point energy unless they say so. PET-MAD ran with D3 dispersion. The slab is Ru100, with its lowest 50 atoms held, in a cell of 1.59 nm² by 22.5 Å, with a dipole correction. Its k-mesh is 2×2 shifted for structures and 3×3 shifted for energies, which are extrapolated from a Gaussian smearing of 0.2 eV. Each energy had a search for lower electronic states. rev-vdW-DF2's also tested for a magnet, and the other methods have spin only where it found one. In a bond or a structure the slab's atoms are marked (s) and the layer's (l), and z is from the slab's highest atom under the layer alone. Atoms count as bonded within 1.22 times the sum of their covalent radii plus 0.1 Å, and hollows of different stacking aren't told apart. Wavenumbers are with the slab held still, so by the reduced mass the stretch of a bond to one of its atoms is too low, by up to about half where that atom is much the lighter. The layer is held still too, so the stretch of a heavy atom's bond to one of its light atoms can be several times too low. The layer's copies are spectators, and whatever the equation names is added to them. Every structure has that same count, which stay whole on the slab but are arranged anew, and its energy is taken against the layer alone, as its own search arranged it, which needn't be the lowest way. What is added can squeeze the spectators into the rest of a small cell, which can cost more than on a wide face at this coverage. Only a metal atom that is added, bare or in a complex, may bond to spectators, and not if one of its ligands is their like. Any other bond to one counts as another species, and so as another step. Whether such a layer would form, or last at a process's temperature, isn't tested here.", "the_layer_alone_in_rev-vdW-DF2": {"copies_by_their_bonds": {"C to 1 Ru (×5)": 3}}, "known_errors": ["Against 9 binding energies of H, O and small molecules on Ru, Rh and Ir, derived from measurements, the mean absolute error was 0.33 eV (29% of the mean size) in rev-vdW-DF2, 0.49 (43%) in r²SCAN+rVV10, 0.33 (29%) in optB88-vdW and 0.29 (25%) in RPBE. In rev-vdW-DF2, all of them were too strong. RPBE's error is mostly that of NH₃ and two alkanes, which it binds too weakly or not at all. In rev-vdW-DF2, 7 differences between them of over 0.2 eV (0.61 on average) were 25% off, and 100% had the right sign. So rev-vdW-DF2 missed our pass mark (0.2 eV and 25%, with differences under 50% off and 85% right in sign). Trends between faces are barely tested. No measured case had a halogen, a precursor or a large ligand, or was on Mo or a compound.", "That check is of clean faces. Among spectators only two values were checked, water's binding among O on Ru and CO's barrier to burning among O on Rh (with 0.44 of a layer, against the measured 0.5), and the mean absolute error was 0.18 eV (20% of the mean size) in rev-vdW-DF2, 0.33 (37%) in r²SCAN+rVV10, 0.18 (21%) in optB88-vdW and 0.27 (30%) in RPBE. These are too few for a pass.", "A lower arrangement may exist. A fragment that is no step's reactant has seldom had such a start.", "Of 161 random states and tops on covered faces, a search twice as long from another seed found one lower by over 0.1 eV for 29 (18%), by 1.12 eV at most, and only a higher one for 25. It found one for 1 of the 2 that had none.", "In 14 random cases with no spin in the narrower cells, VASP's r²SCAN+rVV10 gave the saddles' heights over their two ends within 0.008 eV of this program's on average (1.0% of their mean size), and 0.04 eV at worst."], "search": "The learned potential PET-MAD relaxed 73 starts, and then 32 changes to the lowest. Some were set aside, as it bonded to a spectator (9 starts). Another learned potential relaxed the lowest again. DFT relaxed 4 of the proposed structures.", "reaction": "2 CH4(g) + H2O(g) → CH3CHOH* + 2.5 H2(g)", "its_energy_eV": {"covered": {"rev-vdW-DF2": 1.45, "r²SCAN+rVV10": 1.51, "optB88-vdW": 1.4, "RPBE": 2.79, "range": "1.39 eV, 78% of their mean size (0.11 eV without RPBE)", "signs": "agree"}, "clean": {"rev-vdW-DF2": 1.23, "r²SCAN+rVV10": 1.24, "optB88-vdW": 1.26, "RPBE": 2.47}}, "rise_from_the_clean_face_eV": {"rev-vdW-DF2": 0.22, "r²SCAN+rVV10": 0.27, "optB88-vdW": 0.14, "RPBE": 0.32, "range": "0.18 eV, 76% of their mean size (0.13 eV without RPBE)", "signs": "agree"}, "in_rev-vdW-DF2": {"bonded": "C to 1 Ru; O to 1 Ru", "bonded_on_the_clean_face": "C to 2 Ru; H to 1 Ru; O to 1 Ru", "bonds_to_the_slab_Å": {"C5–Ru(s)": [2.14], "O7–Ru(s)": [2.26]}, "own_bonds_Å": {"C1–H2": 1.11, "C1–H3": 1.1, "C1–H4": 1.1, "C1–C5": 1.52, "C5–H6": 1.11, "C5–O7": 1.49, "O7–H8": 0.99}, "bader_charge_e": -0.29, "bader_charges_e": {"C1": 0.02, "H2": -0.01, "H3": -0.0, "H4": 0.0, "C5": 0.2, "H6": -0.0, "O7": -1.03, "H8": 0.54}, "work_function_eV": {"the_layer_alone": 3.97, "with_it": 3.84}, "wavenumbers_cm-1": "62 117 153 211 241 292 400 475 556 725 900 975 1012 1091 1199 1310 1334 1413 1422 2883 2886 2956 2999 3417", "to_the_nearest_spectators_Å": ["O7–H(l) 2.22", "H4–H(l) 2.43", "H6–H(l) 3.42"], "structure_Å": "C1 0.00 0.00 3.06; H2 -0.33 0.32 4.06; H3 0.91 0.56 2.79; H4 0.27 -1.07 3.11; C5 -1.10 0.20 2.03; H6 -2.00 -0.37 2.33; O7 -1.59 1.61 2.11; H8 -0.80 2.20 2.18; Ru(s) -0.70 -0.29 -0.01; Ru(s) -2.02 2.03 -0.07; H(l) -3.74 1.25 2.51; H(l) 1.43 -3.04 2.29; H(l) -2.85 -3.68 2.46"}, "notes": ["Some of the clean face's values are from a cell of another width."], "run_times": ["a search for a fragment's layers with the learned potential PET-MAD (180 atoms): 3,117 s on 16 vCPUs (AMD EPYC).", "anneals by molecular dynamics, and relaxations with a learned potential, and not DFT (130 atoms): 112 s on one shared H100.", "relaxations with a learned potential, and not DFT, 2 runs (130 to 138 atoms): 1 to 2 s each on one shared H100.", "rev-vdW-DF2 relaxation of a slab in our DFT code, 8 runs (130 to 138 atoms): 353 to 836 s each on 16 vCPUs (AMD EPYC, Intel Xeon).", "rev-vdW-DF2 single point on a slab in our DFT code, with a search for lower electronic states, 5 runs (130 to 138 atoms): 76 to 1,460 s each on 16 vCPUs (AMD EPYC, Intel Xeon).", "a search for a fragment's poses with the learned potential PET-MAD (108 atoms): 551 s on 16 vCPUs (AMD EPYC).", "a search for a fragment's poses among spectators with the learned potential PET-MAD (138 atoms): 494 s on 16 vCPUs (Intel Xeon).", "r²SCAN+rVV10 single point on a slab in our DFT code, with a search for lower electronic states, 2 runs (130 to 138 atoms): 433 to 556 s each on 16 vCPUs (AMD EPYC).", "optB88-vdW single point on a slab in our DFT code, with a search for lower electronic states, 2 runs (130 to 138 atoms): 123 to 132 s each on 16 vCPUs (AMD EPYC).", "RPBE single point on a slab in our DFT code, with a search for lower electronic states, 2 runs (130 to 138 atoms): 120 to 126 s each on 16 vCPUs (AMD EPYC, Intel Xeon).", "rev-vdW-DF2 force constants of an adsorbate by finite differences in our DFT code, 2 runs (138 atoms): 780 to 1,138 s each on 16 vCPUs (AMD EPYC, Intel Xeon)."]}